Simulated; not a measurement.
{"formula": "C7H7BrO2", "space_group": "P2_1", "property": "Bader charges", "method": {"name": "r²SCAN+rVV10, with Bader's analysis of the density", "program": "our DFT code", "known_error": "In our tests on over 100 crystals, our DFT code's and VASP's mean charges of an element differed by 0.01 e in the median, and by about 0.3 e at most, in perchlorates, where our DFT code's match a calculation with all the electrons."}, "notes": ["Sites are numbered by element in the order of the structure's list, and are given only where an element's atoms differ by 0.05 e or more.", "A Bader charge is not an oxidation state: in a salt it's usually smaller, and in an alloy it also counts how the atoms share the space.", "Our own script averages the atoms' charges, and gives any maximum of the density on a bond between two like atoms of a non-metal or metalloid to those atoms.", "The remaining notes are on the crystal's structure and ground state.", "In a crystal of molecules, the gap in r²SCAN+rVV10 was typically 35 to 45% narrower than by G₀W₀ in our tests."], "structure": {"cell": {"a": 7.156, "b": 5.223, "c": 9.276, "beta": 92.73}, "sites": [["C", "2a", 0.0367, 0, 0.3154], ["C", "2a", 0.0523, 0.7625, 0.7104], ["C", "2a", 0.0913, 0.8227, 0.8662], ["C", "2a", 0.215, 0.6455, 0.6296], ["C", "2a", 0.2359, 0.7188, 0.9409], ["C", "2a", 0.3711, 0.5427, 0.8727], ["C", "2a", 0.3962, 0.6056, 0.7151], ["H", "2a", -0.006, 0.9485, 0.9176], ["H", "2a", 0.0252, 0.4138, 0.3468], ["H", "2a", 0.2341, 0.7196, 0.5218], ["H", "2a", 0.2571, 0.7604, 0.055], ["H", "2a", 0.3204, 0.3437, 0.8762], ["H", "2a", 0.4834, 0.4657, 0.6633], ["H", "2a", 0.5064, 0.5432, 0.9321], ["O", "2a", 0.11, 0.3978, 0.6165], ["O", "2a", 0.1785, 0.8908, 0.2898], ["Br", "2a", 0.4619, 0.4287, 0.3013]], "relaxed_in": "r²SCAN+rVV10", "starting_structure": "a measured one from the Crystallography Open Database"}, "values": {"mean_charges_e": {"C": 0.27, "H": 0.08, "O": -1.16, "Br": -0.16}, "charges_of_unlike_sites_e": {"C1": 1.65, "C2": -0.01, "C3": -0.07, "C4": 0.37, "C5": -0.07, "C6": 0.01, "C7": 0.0, "H1": 0.07, "H2": 0.1, "H3": 0.1, "H4": 0.08, "H5": 0.05, "H6": 0.11, "H7": 0.05, "O1": -1.06, "O2": -1.25}, "mean_basin_volumes_Å3": {"C": 8.6, "H": 6.1, "O": 16.7, "Br": 35.3}}, "ground_state": {"method": "r²SCAN+rVV10", "program": "our DFT code", "energy_above_hull_meV_per_atom": 265, "magnetic_order": "none"}, "run_times": {"this_property": ["Our DFT code, r²SCAN+rVV10 single point with Bader charges (34 atoms, 120 k-points): 23 s on 16 vCPUs (AMD EPYC)."]}}